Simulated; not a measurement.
{"formula": "PaS3", "space_group": "P2_1/m", "property": "band gap", "method": {"name": "HSE06, without phonons or spin–orbit coupling, but for the values that name the coupling", "program": "dft", "known_error": "In our three tests on gaps that end in an empty f level, HSE06 without spin–orbit coupling lay 0 to 1.1 eV above the measured optical gap."}, "notes": ["HSE06's band edges were sought on its k-mesh, at points where the ground state's bands lie at or near their edges, and where its own levels pointed to a narrower gap. So a place that symmetry doesn't fix is usually taken from those bands, and is only rough.", "The change that spin–orbit coupling makes to the gap is from HSE06 made self-consistent with it.", "Coordinates of k are in the reciprocal axes of the conventional cell.", "The remaining notes are on the crystal's structure and ground state.", "Few compounds of Pa have been made, so a missing competing phase is likelier than usual."], "structure": {"cell": {"a": 9.519, "b": 3.891, "c": 10.166, "beta": 104.17}, "sites": [["Pa", "2e", 0.0596, 0.25, 0.3197], ["Pa", "2e", 0.3699, 0.25, 0.8159], ["S", "2e", 0.113, 0.25, 0.6054], ["S", "2e", 0.4291, 0.25, 0.1025], ["S", "2e", 0.5973, 0.25, 0.3771], ["S", "2e", 0.7258, 0.25, 0.5806], ["S", "2e", 0.7975, 0.25, 0.1242], ["S", "2e", 0.9011, 0.25, 0.839]], "relaxed_in": "r²SCAN+rVV10", "starting_structure": "a guess, made by putting other elements into another crystal's structure, and relaxing or resizing it with learned potentials"}, "values": {"band_gap_eV": 1.86, "gap_type": "indirect", "valence_top_at": "near k = (0, 0.25, 0)", "conduction_bottom_at": "near k = (0.5, 0.36, −0.5)", "least_direct_gap_eV": 1.9, "least_direct_gap_at": "near k = (0, 0.29, 0)", "band_gap_with_spin_orbit_eV": 1.78, "least_direct_gap_with_spin_orbit_eV": 1.82}, "ground_state": {"method": "r²SCAN+rVV10", "program": "dft", "energy_above_hull_meV_per_atom": 0, "band_gap_eV": 1.14, "band_gap_with_spin_orbit_eV": 1.05, "magnetic_order": "none"}, "run_times": {"this_property": ["HSE06 single point with band energies, 2 runs (16 atoms): 58 s (12 k-points, bands at 4 k-points) and 7.7 min (48 k-points, bands at 8 k-points) on 16 vCPUs.", "HSE06+SOC single point with band energies (16 atoms, 12 k-points, bands at 4 k-points): 40 min on 16 vCPUs (Intel Xeon).", "Together these used 13 vCPU-hours."]}}